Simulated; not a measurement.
{"formula": "TlBaPSe4", "space_group": "P2_1/m", "property": "relaxed structure and formation energy", "method": {"name": "r²SCAN+rVV10", "program": "our DFT code"}, "notes": ["A learned potential took the relaxation's first steps, and DFT finished it. No distortion of lower symmetry was looked for, except any that an order of spins or orbitals brings, so the crystal may be unstable against one.", "The values with spin–orbit coupling rest on a further run, with no atom moved. All the others leave it out. In our tests on six compounds, our DFT code and VASP differed by 0.01 eV per atom on average in the coupling's effect on the formation energy.", "The hull is built from a list of measured and predicted phases of these elements, in the same method. Most of those were relaxed by a learned potential and then loosely by DFT, which in a few left the potential's cell as it was.", "Without spin–orbit coupling, which lowers free atoms of Tl, Pb, Bi and Po, the cohesive energy is too high.", "A label such as Se1 counts that element's sites, in the structure's order.", "Our list of phases has no other structure of this formula, so none was compared.", "The gap in r²SCAN+rVV10 is typically 20 to 30% too narrow, by our tests."], "values": {"formation_energy_eV_per_atom": -0.965, "energy_above_hull_meV_per_atom": 9, "cohesive_energy_eV_per_atom": 3.67, "band_gap_eV": 1.47, "gap_is_direct": false, "least_direct_gap_eV": 1.5, "density_g_per_cm3": 5.52, "volume_Å3_per_atom": 29.6, "magnetic_order": "none", "formation_energy_with_spin_orbit_eV_per_atom": -0.942, "band_gap_with_spin_orbit_eV": 1.42, "least_direct_gap_with_spin_orbit_eV": 1.45, "dimensions_of_bonding": 3, "is_polar": false, "nearest_neighbours_Å": {"P–Se": 2.18, "Ba–Se": 3.23, "Tl–Se": 3.28}, "neighbours": {"Tl": "8 Se at 3.28 to 3.62 Å", "Ba": "9 Se at 3.23 to 3.61 Å", "P": "4 Se (1 at 2.18, 2 at 2.21 and 1 at 2.24 Å)", "Se1": "1 P at 2.24 Å, 4 Ba (1 at 3.35, 2 at 3.58 and 1 at 3.61 Å) and 1 Tl at 3.62 Å", "Se2": "1 P at 2.18 Å, 1 Ba at 3.23 Å and 3 Tl (1 at 3.40 and 2 at 3.57 Å)", "Se3": "1 P at 2.21 Å, 2 Tl at 3.28 and 3.31 Å and 2 Ba at 3.35 and 3.44 Å"}, "shortest_distances_of_other_pairs_Å": {"Ba–P": 3.67, "Tl–P": 3.84}, "lowest_mixture_of_other_formulas": [{"formula": "Ba2P2Se6", "space_group": "P2_1/c", "share_of_atoms": 0.714, "formation_energy_eV_per_atom": -1.215, "structure_is_from": "the Materials Project"}, {"formula": "TlSe", "space_group": "I4/mcm", "share_of_atoms": 0.286, "formation_energy_eV_per_atom": -0.371, "structure_is_from": "the Materials Project"}], "energy_above_that_mixture_meV_per_atom": 9}, "structure": {"cell": {"a": 6.859, "b": 6.985, "c": 9.107, "beta": 108.26}, "sites": [["Tl", "2e", 0.2055, 0.25, 0.414], ["Ba", "2e", 0.281, 0.25, 0.9627], ["P", "2e", 0.6825, 0.25, 0.7749], ["Se", "2e", 0.8293, 0.25, 0.0322], ["Se", "2e", 0.9007, 0.25, 0.6447], ["Se", "4f", 0.4779, 0.5015, 0.7172]], "relaxed_in": "r²SCAN+rVV10", "before_relaxation": {"source": "a calculated one from the Alexandria database", "space_group": "P2_1/m", "cell": {"a": 7.112, "b": 7.066, "c": 9.412, "beta": 106.35}, "sites": [["Tl", "2e", 0.2354, 0.25, 0.4343], ["Ba", "2e", 0.274, 0.25, 0.9589], ["P", "2e", 0.6928, 0.25, 0.7842], ["Se", "2e", 0.8297, 0.25, 0.0303], ["Se", "2e", 0.9047, 0.25, 0.653], ["Se", "4f", 0.4943, 0.5011, 0.7321]]}}, "notes_on_the_results": {"notes": ["Through its 8 Se, Tl shares faces with 2 Ba, edges with 4 Tl, 2 Ba and 3 P, and corners with 2 Tl, 5 Ba and 2 P. Through its 9 Se, Ba shares faces with 2 Tl, 2 Ba and 1 P, edges with 2 Tl, 2 Ba and 3 P, and corners with 5 Tl and 4 Ba. Through its 4 Se, P shares a face with 1 Ba, edges with 3 Tl and 3 Ba, and corners with 2 Tl.", "The formation energy is relative to hcp Tl, bcc Ba, black P (measured enthalpies usually start from red P or else from white P, which lies higher) and trigonal Se.", "No moments survive from a start with parallel spins.", "The band gap is indirect, from the zone-boundary point k = (0.5, 0, 0) to the zone-boundary point k = (0.5, 0, −0.5). The least direct gap lies at the zone-boundary point k = (0.5, 0, −0.5). Here k is in the reciprocal axes of the conventional cell."], "on_the_method": {"known_error": "On compounds with a large volume per atom in our tests, it missed measured formation enthalpies by 0.06 eV per atom and volumes by 1.7% on average. Its competing phases and elements may have used any of our builds. Put on one zero, their energies agreed within 0.13 meV per atom in nine of ten, but about one magnetic run in fifty ended in another state."}}, "run_times": {"relaxation_and_ground_state": ["The learned potential PET-MAD, first guess at the structure, which DFT may not use (14 atoms): 10 s on 4 vCPUs (AMD EPYC).", "Our DFT code, r²SCAN+rVV10 single point, 2 runs (14 atoms): 14 s (18 k-points) and 22 s (24 k-points, spin-polarised) on 4 vCPUs (Intel Xeon).", "Our DFT code, r²SCAN+rVV10 relaxation, 2 runs (14 atoms): 11 s (96 k-points, 2 steps) and 17 s (24 k-points, 8 steps) on 16 vCPUs (Intel Xeon).", "Our DFT code, r²SCAN+rVV10 single point with band energies, 3 runs (14 atoms, 24 k-points): from 5 s (bands at 22 k-points) to 9 s (bands at 76 k-points) on 16 vCPUs, summing to 22 s.", "Our DFT code, r²SCAN+rVV10+SOC single point with band energies (14 atoms, 18 k-points, bands at 12 k-points): 10 s on 16 vCPUs (AMD EPYC).", "Together these used 19 vCPU-minutes."]}}